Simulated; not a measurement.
{"series": "Guests in NbC, on the Nb site", "what_changes": "the guest", "about": "These values are gathered from the members' own records, and the series may have further members that aren't given here. A pair of members is compared in the methods that have both. The methods disagree on it if two put it in opposite orders, each by more than any stated margin, and it's otherwise too close to tell if one is within that margin. Signs are counted likewise. A percentage is null where the mean size is within the margin. Agreement between methods doesn't show that they're right.", "quantities": [{"quantity": "the solution energy from the guest's element, with the replaced atom going to its own pure element, in eV", "methods_and_checks": ["Calculated in the DFT code at 0 K, at r²SCAN's structures, which began from a learned potential's search. The other methods are single points. These solution energies haven't been checked against measurements."], "agreement": {"margin": 0.05, "PBEsol against r²SCAN": {"on_each_pair's_order": {"agree": 780, "disagree": 19, "too_close_to_tell": 21}, "mean_difference": 0.114, "mean_absolute_difference_as_percent_of_the_mean_size": 5.8}, "RPBE against r²SCAN": {"on_each_pair's_order": {"agree": 790, "disagree": 9, "too_close_to_tell": 21}, "mean_difference": -0.0176, "mean_absolute_difference_as_percent_of_the_mean_size": 4.3}, "optB86b-vdW against r²SCAN": {"on_each_pair's_order": {"agree": 789, "disagree": 8, "too_close_to_tell": 23}, "mean_difference": 0.0276, "mean_absolute_difference_as_percent_of_the_mean_size": 3.4}}}, {"quantity": "the migration barrier of the guest and a vacancy as a pair, along the easiest direction, in eV"}, {"quantity": "the activation energy at a fixed concentration of vacancies, in eV", "methods_and_checks": ["Calculated in the DFT code at 0 K, at r²SCAN's structures, which began from a learned potential's search. The other methods are single points. In compounds, activation energies were on average 51% off the measured ones, and 9 of 10 were too high. That misses our mark for the values."], "agreement": {"margin": 0.05, "PBEsol against r²SCAN": {"on_each_pair's_order": {"agree": 694, "disagree": 60, "too_close_to_tell": 66}, "mean_difference": 0.124, "mean_absolute_difference_as_percent_of_the_mean_size": 7.0}, "RPBE against r²SCAN": {"on_each_pair's_order": {"agree": 723, "disagree": 34, "too_close_to_tell": 63}, "mean_difference": -0.215, "mean_absolute_difference_as_percent_of_the_mean_size": 5.2}, "optB86b-vdW against r²SCAN": {"on_each_pair's_order": {"agree": 722, "disagree": 35, "too_close_to_tell": 63}, "mean_difference": 0.0707, "mean_absolute_difference_as_percent_of_the_mean_size": 3.9}}}, {"quantity": "the binding energy of the lowest pair of the guest and a vacancy, positive where they attract, in eV"}]}